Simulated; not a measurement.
{"formula": "Cs2CO3", "space_group": "P2_1/c", "property": "relaxed structure and ground state", "method": {"name": "RPBE", "program": "dft", "in_general": "The crystal is relaxed with density functional theory in a plane-wave PAW code, using RPBE, a GGA functional, with spin. DFT starts from a learned potential's guess (PET-MAD or PET-OMat) where that lies near the starting structure, and from the starting structure too where the guess goes far. A few collinear magnetic orders are tried wherever a moment survives, and the relaxation keeps the starting symmetry unless such an order lowers it. All this is at 0 K, for perfectly ordered crystals, without zero-point energy, spin–orbit coupling, a Hubbard U or long-range dispersion forces."}, "structure": {"cell": {"a": 6.403, "b": 10.908, "c": 8.584, "beta": 90.3}, "sites": [["Cs", "4e", 0.2497, 0.21, 0.4792], ["Cs", "4e", 0.2505, 0.5808, 0.3334], ["C", "4e", 0.2498, 0.5873, 0.7366], ["O", "4e", 0.0725, 0.6448, 0.7572], ["O", "4e", 0.2497, 0.029, 0.1971], ["O", "4e", 0.4274, 0.6458, 0.7529]], "relaxed_in": "RPBE", "starting_structure": "a calculated one from the Materials Project", "before_relaxation": {"space_group": "P2_1/c", "cell": {"a": 6.166, "b": 10.399, "c": 7.989, "beta": 97.02}, "sites": [["Cs", "4e", 0.2385, 0.2163, 0.4773], ["Cs", "4e", 0.2582, 0.5834, 0.3183], ["C", "4e", 0.2542, 0.5803, 0.7367], ["O", "4e", 0.0982, 0.6262, 0.8141], ["O", "4e", 0.2415, 0.0364, 0.1774], ["O", "4e", 0.4234, 0.6504, 0.7154]]}}, "values": {"volume_Å3_per_atom": 24.98, "density_g_per_cm3": 3.61, "formation_energy_eV_per_atom": -1.625, "band_gap_eV": 2.9, "least_direct_gap_eV": 2.9, "magnetic_order": "none"}, "notes_on_the_results": {"notes": ["Relaxed Cs₂CO₃: space group P2_1/c, which is within 0.1 Å of space group Pnma, 24 atoms in the primitive cell, 24.98 Å³ per atom, 3.61 g/cm³", "Neighbours: Cs1 has 6 O at 3.12 to 3.41 Å [CsO₆ octahedron, angles 78 to 115°]. Cs2 has 9 O (7 at 3.26 to 3.34 and 2 at 3.83 to 3.88 Å) and 4 C (1 at 3.46, 1 at 3.71 and 2 at 3.74 Å). C has 3 O at 1.31 Å and 1 Cs at 3.46 Å. O1 has 1 C at 1.31 Å and 5 Cs (4 at 3.15 to 3.30 and 1 at 3.88 Å). O2 has 1 C at 1.31 Å and 5 Cs at 3.12 to 3.41 Å. O3 has 1 C at 1.31 Å and 5 Cs (4 at 3.16 to 3.31 and 1 at 3.83 Å).", "DFT ends in this structure both from the starting structure and from a learned potential's guess.", "Formation energy: −1.625 eV per atom, from bcc Cs (space group Im-3m), graphite (space group P6_3/mmc) and O₂ molecules.", "Magnetism: no moments survive from a start with parallel spins.", "Band gap (RPBE): 2.90 eV, direct, at Γ."]}, "run_times": {"this_calculation": ["The learned potential PET-MAD, first guess at the structure, which DFT may not use (24 atoms): 13 s on 4 vCPUs (Intel Xeon).", "RPBE single point, 2 runs (24 atoms, 24 k-points, spin-polarised): 32 to 35 s each on 4 vCPUs (Intel Xeon).", "RPBE relaxation, 3 runs (24 atoms): from 9 s (24 k-points, 2 steps) to 14 s (24 k-points, 10 steps) on 16 vCPUs, summing to 34 s.", "RPBE relaxation, 2 runs (24 atoms, 12 k-points): 18 s (2 steps) and 33 s (10 steps) on 4 vCPUs (Intel Xeon).", "RPBE single point with band energies (24 atoms, 24 k-points, bands at 68 k-points): 16 s on 16 vCPUs (Intel Xeon).", "RPBE single point with band energies (24 atoms, 24 k-points, bands at 5 k-points): 19 s on 4 vCPUs (Intel Xeon).", "Together these used 23 vCPU-minutes."]}}